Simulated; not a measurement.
{"formula": "Zr3Cu2Au", "space_group": "P4mm", "property": "magnetic ground state among collinear orders", "method": {"name": "r²SCAN", "program": "dft", "known_error": "On metals with no moment on V to Ni or in an f shell in our tests, it told rightly whether a magnet has a net moment or is an antiferromagnet in 4 of 7, gave moments to 7 of 18 that have no magnetic order, and made weak magnets' moments several times too large. Its competing phases and elements may have used any of our builds. Put on one zero, their energies agreed within 0.13 meV per atom in nine of ten, but about one magnetic run in fifty ended in another state."}, "notes": ["The moments are spins alone, and a site's is that within a sphere whose radius is about 0.4 of its atom's shortest bond.", "A label such as Zr1 counts that element's sites, in the structure's order.", "The values with spin–orbit coupling rest on a further run, with no atom moved and the spins started along c. All the others leave it out.", "r²SCAN can give a metal moments that are too large, or that the real one lacks, and can choose the wrong order."], "caution": "Some of these results are doubtful; see the notes after them.", "values": {"magnetic_order": "antiferromagnetic", "kind_of_order_is_decided_in_this_method": false, "net_moment_μB_per_formula_unit": 0.0, "site_moments_μB": {"Zr1": [0.24, -0.24], "Cu2": [0.04, -0.04]}, "with_spin_orbit": {"sizes_of_spin_moments_μB": {"Zr": {"from": 0.01, "to": 0.23}}}, "without_it_on_the_same_k_points": {"sizes_of_spin_moments_μB": {"Zr": {"from": 0.0, "to": 0.24}}}, "list_of_orders": [{"order": "the ground state's order (spins opposed in all of the Zr1–Zr1 pairs at 9.78 Å)", "energy_meV_per_magnetic_atom": -3.2}, {"order": "parallel spins", "energy_meV_per_magnetic_atom": 0}, {"order": "no moments", "energy_meV_per_magnetic_atom": 26}]}, "structure": {"cell": {"a": 3.349, "c": 9.777}, "sites": [["Zr", "1a", 0, 0, 0], ["Zr", "1a", 0, 0, 0.3312], ["Zr", "1b", 0.5, 0.5, 0.5383], ["Cu", "1a", 0, 0, 0.6945], ["Cu", "1b", 0.5, 0.5, 0.1678], ["Au", "1b", 0.5, 0.5, 0.8356]], "relaxed_in": "r²SCAN", "starting_structure": "a calculated one from the Open Quantum Materials Database"}, "ground_state": {"method": "r²SCAN", "program": "dft", "energy_above_hull_meV_per_atom": 71}, "notes_on_the_results": {"notes": ["By their coarse meshes of k-points, the list's energies can be several meV off.", "The magnetic order is undecided, since the lowest states are too close to rank with confidence. One of them has a net moment of 0.4 μB per formula unit, and the values are for another. Spins are parallel out to 9.47 Å, and opposed in all of the Zr1–Zr1 pairs at 9.78 Å and in none at 10.05 Å. The spins form alternating (001) layers, 9.8 Å apart.", "This is the lowest state found from seven collinear starts. The list's distances and energies, per magnetic atom, are from rougher runs with fewer k-points, on the structure relaxed from parallel spins. With the full k-points, and relaxed only where that promised a gain, this state lies 3.8 meV per magnetic atom below parallel spins. Relaxing this order promised next to no gain, so its structure is the one to which the parallel start relaxed. The atoms that count as magnetic here are 1/3 of the Zr."]}}